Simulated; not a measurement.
{"material": "amorphous SiO₂/largely crystalline HfO₂ with an oxide layer of 50% La and 50% Li", "family": "dipole layers between amorphous silica and largely crystalline hafnia", "design": {"dopant": "La", "codopant": "Li", "share": 50}, "added_cations_1e14_per_cm2": {"La": 3.63, "Li": 3.63}, "method": "Learned potentials made this structure. NEP89 quenched the two films, and PET-MAD relaxed them, and then, with every mass set to 25 u, melted the middle of the stack at 5000 K, held it at 3200 K for 4.5 ps, cooled it to 1400 K in 9 ps and then to 100 K, and relaxed it. r²SCAN at 500 eV (PAW, Γ point, dipole correction) then relaxed it for up to 12 steps, towards 0.12 eV/Å. Atoms tagged 0 stayed where the potentials put them, and those tagged 2 moved as one body. The undoped stacks' and crystalline oxides' values were calculated beforehand in the DFT code, with the same PAW files. A threshold shift is the vacuum step of a blank, which is the same stack with a layer of HfO₂, less this stack's.", "check_against_measurements": "This method missed its check: for six elements, differences between mean shifts were 0.32 V off, where 0.25 was allowed and predicting no change gives 0.44. That supports a large change's direction, and not its size. The other quantities are unchecked. No measured shift was compared for Li.", "limits": "There is no silicon channel, gate metal or fixed charge, and the layer was put at the interface by hand. The potentials have no explicit long-range electrostatics. PET-MAD's energies favour large dipoles more than r²SCAN's do, so it probably exaggerates differences between layers. The slab's free faces can set its gap. The melt's height is fixed by an assumed volume for each oxide, which the added thickness mostly repeats.", "note": "This is one small glass. Its step scatters from glass to glass by 0.6 to 1.2 V, depending on the layer, so only the mean of many is a prediction. A state's shares are as the DFT code divides it among the atoms, and another division would give other shares.", "zero_of_the_shifts": "The blank only adds HfO₂ to HfO₂, which should shift nothing, yet its vacuum step lies 0.26 ± 0.05 V from that of the stack with no layer, for an unknown cause. So the zero of these shifts is unsure by about that much, and those from the blank were mostly more negative than the measured ones.", "threshold_shift_of_all_cells_V": {"mean": -0.989, "standard_error": 0.079, "cells": 128, "mean_from_the_stack_with_no_layer": -0.724}, "r2SCAN": {"vacuum_step_hafnia_less_silica_eV": 0.059, "slab_gap_eV": 4.042, "highest_filled_state_shares": {"Si": 0.0, "O": 0.95, "Hf": 0.04, "La": 0.0, "Li": 0.0}, "lowest_empty_state_shares": {"Si": 0.16, "O": 0.66, "Hf": 0.09, "La": 0.04, "Li": 0.05}, "threshold_shift_V": -1.912, "largest_force_left_eV_per_angstrom": 0.099, "dopants": {"La": {"effective_coordination_number": 5.4, "oxygen_bond_angstrom": 2.428, "share_of_its_oxygens_on_Si": 0.29, "share_of_its_oxygens_on_Hf": 0.71}, "Li": {"effective_coordination_number": 2.77, "oxygen_bond_angstrom": 1.919, "share_of_its_oxygens_on_Si": 0.5, "share_of_its_oxygens_on_Hf": 0.6}}, "Si_O_Si_bridges": 43, "oxygens_on_one_Si": 10, "O_O_bonds": 0}, "structure_from_the_learned_potentials": {"cell_angstrom": [10.5, 10.5, 28.0], "elements": "Si Si Si O O O O O Si O O O O O O O O O Si O Si O O O Si O O O O O Si O Si O O Si Si O Si Si Si O O O Si O O O Si O O Si O Si Si O O O O O O O O Si O O O Si Si O Si Si Hf O O Hf Hf O Hf O O O O O O Hf O Hf O Hf Hf O O Hf Hf O O O O Hf O O Hf O O O O Hf Hf Hf O Hf O O O O O Hf O O O O O Hf O Hf Hf O Hf O O O Hf O Hf O O O O O Hf O O O O La O Li O O La Li O O La Li Li O La O", "tags": "1010001100100101101101001010101101011000111101100110110100011001010110001221222122211212222212121222111211211122111121211121212211112222212111211111111111111111", "positions_angstrom": [[3.318, 8.756, 12.91], [5.356, 6.507, 5.659], [5.432, 1.883, 9.012], [4.18, 5.397, 5.498], [1.628, 4.806, 5.426], [1.114, 8.47, 7.593], [4.581, 2.972, 9.865], [6.156, 6.265, 11.654], [8.049, 5.33, 5.871], [6.78, 2.412, 8.324], [8.289, 8.019, 12.673], [6.089, 2.103, 5.807], [2.906, 4.525, 7.722], [2.312, 3.711, 11.362], [0.042, 10.028, 5.794], [6.901, 4.297, 13.947], [2.989, 0.971, 14.836], [6.75, 5.894, 5.065], [2.927, 5.615, 8.987], [3.85, 7.63, 11.875], [1.043, 8.726, 6.001], [5.378, 7.858, 9.677], [2.514, 9.02, 5.441], [9.442, 9.755, 8.127], [0.801, 1.736, 9.263], [4.476, 9.098, 7.345], [2.287, 9.78, 12.086], [7.927, 3.803, 6.379], [3.771, 1.756, 11.997], [8.487, 1.21, 6.576], [9.404, 3.796, 10.303], [0.37, 0.824, 10.57], [0.017, 8.71, 8.751], [1.559, 5.902, 12.647], [3.513, 2.834, 5.785], [7.232, 2.733, 14.086], [8.674, 9.56, 12.785], [0.571, 7.324, 5.34], [4.574, 1.642, 6.158], [4.758, 7.742, 8.179], [3.24, 2.575, 10.721], [2.389, 1.822, 9.537], [6.149, 0.988, 10.202], [6.67, 2.088, 12.582], [0.358, 5.767, 5.779], [8.035, 6.619, 17.266], [10.326, 9.759, 12.627], [5.62, 6.753, 7.241], [9.351, 6.058, 8.305], [1.543, 5.626, 9.858], [8.773, 4.986, 9.394], [4.083, 9.208, 5.764], [4.1, 5.562, 10.154], [1.302, 5.0, 11.382], [9.804, 0.37, 6.998], [9.587, 7.42, 9.113], [4.896, 7.964, 5.04], [0.142, 5.61, 7.4], [4.504, 1.344, 7.763], [0.043, 3.13, 9.401], [10.219, 4.492, 11.518], [0.369, 1.413, 7.703], [4.37, 0.25, 5.34], [4.876, 6.817, 10.897], [9.456, 5.36, 5.044], [8.081, 0.06, 11.628], [3.315, 7.041, 8.345], [0.848, 9.972, 11.366], [7.34, 1.439, 11.231], [8.207, 6.273, 7.191], [3.06, 4.377, 6.099], [7.349, 2.369, 6.787], [6.033, 7.505, 17.66], [9.887, 5.171, 22.904], [6.39, 7.978, 22.96], [8.278, 10.352, 18.834], [1.14, 9.129, 22.528], [9.889, 10.421, 22.905], [8.137, 3.878, 22.533], [6.413, 1.134, 19.32], [1.139, 7.659, 21.138], [1.137, 5.135, 20.946], [2.887, 5.171, 22.9], [10.147, 7.72, 15.418], [0.77, 8.919, 10.152], [2.889, 1.295, 21.43], [2.897, 0.657, 19.021], [8.141, 9.128, 22.533], [6.386, 2.728, 22.96], [6.388, 1.292, 21.435], [1.138, 3.879, 22.528], [8.136, 2.408, 21.146], [9.964, 3.994, 18.211], [2.889, 6.545, 21.43], [8.088, 5.054, 18.71], [4.647, 10.384, 20.947], [9.556, 5.052, 15.17], [2.89, 7.981, 22.955], [4.644, 5.135, 20.948], [4.639, 3.879, 22.53], [1.084, 6.346, 17.317], [0.706, 0.986, 16.972], [0.926, 10.445, 18.736], [8.139, 7.658, 21.144], [2.655, 3.793, 18.705], [6.409, 3.845, 19.142], [8.138, 5.132, 20.95], [4.498, 1.088, 13.68], [9.955, 7.687, 17.576], [4.496, 4.837, 18.768], [4.641, 7.659, 21.142], [9.886, 1.293, 21.433], [1.221, 8.945, 17.371], [5.374, 0.558, 17.015], [4.246, 8.639, 17.741], [6.395, 6.336, 19.306], [8.138, 10.383, 20.95], [7.197, 10.278, 15.898], [6.388, 5.169, 22.907], [9.854, 1.109, 19.343], [8.704, 2.395, 14.636], [7.991, 1.166, 17.193], [1.137, 10.384, 20.946], [9.681, 3.361, 16.198], [9.892, 7.98, 22.956], [4.808, 10.239, 18.769], [4.642, 9.129, 22.531], [1.136, 2.408, 21.139], [1.13, 5.067, 18.846], [4.628, 9.674, 13.352], [6.292, 8.441, 15.789], [9.812, 6.333, 19.276], [6.39, 6.542, 21.434], [4.639, 2.41, 21.141], [9.888, 6.544, 21.432], [6.389, 10.419, 22.909], [2.89, 10.422, 22.899], [2.904, 6.264, 19.353], [2.887, 2.731, 22.954], [7.76, 3.865, 16.987], [6.426, 2.462, 17.674], [9.876, 9.058, 19.11], [9.889, 2.73, 22.957], [6.162, 1.723, 14.907], [1.158, 3.68, 15.885], [2.73, 2.269, 16.855], [8.344, 10.123, 14.266], [2.708, 7.511, 17.938], [4.734, 6.064, 17.224], [8.618, 9.311, 16.973], [7.956, 6.53, 14.696], [7.647, 7.241, 11.123], [4.722, 3.354, 17.247], [2.632, 8.305, 14.315], [0.734, 9.845, 15.242], [4.261, 8.789, 15.688], [6.263, 4.562, 12.226], [6.575, 9.109, 18.84], [1.245, 5.936, 14.924], [8.298, 2.682, 10.741]]}, "structure_after_r2SCAN": {"cell_angstrom": [10.5, 10.5, 28.0], "elements": "Si Si Si O O O O O Si O O O O O O O O O Si O Si O O O Si O O O O O Si O Si O O Si Si O Si Si Si O O O Si O O O Si O O Si O Si Si O O O O O O O O Si O O O Si Si O Si Si Hf O O Hf Hf O Hf O O O O O O Hf O Hf O Hf Hf O O Hf Hf O O O O Hf O O Hf O O O O Hf Hf Hf O Hf O O O O O Hf O O O O O Hf O Hf Hf O Hf O O O Hf O Hf O O O O O Hf O O O O La O Li O O La Li O O La Li Li O La O", "tags": "1010001100100101101101001010101101011000111101100110110100011001010110001221222122211212222212121222111211211122111121211121212211112222212111211111111111111111", "positions_angstrom": [[3.276, 8.857, 12.842], [5.356, 6.507, 5.659], [5.417, 1.899, 8.996], [4.18, 5.397, 5.498], [1.628, 4.806, 5.426], [1.114, 8.47, 7.593], [4.596, 3.032, 9.822], [6.111, 6.301, 11.648], [8.049, 5.33, 5.871], [6.78, 2.412, 8.324], [8.287, 7.997, 12.425], [6.089, 2.103, 5.807], [2.906, 4.525, 7.722], [2.284, 3.748, 11.294], [0.042, 10.028, 5.794], [6.864, 4.304, 13.64], [2.796, 1.057, 14.63], [6.75, 5.894, 5.065], [2.913, 5.622, 8.978], [3.824, 7.726, 11.823], [1.043, 8.726, 6.001], [5.389, 7.862, 9.661], [2.514, 9.02, 5.441], [9.442, 9.755, 8.127], [0.806, 1.783, 9.233], [4.476, 9.098, 7.345], [2.271, 9.886, 12.008], [7.927, 3.803, 6.379], [3.77, 1.812, 11.921], [8.487, 1.21, 6.576], [9.379, 3.784, 10.264], [0.376, 0.88, 10.531], [0.017, 8.71, 8.751], [1.543, 6.0, 12.492], [3.513, 2.834, 5.785], [7.204, 2.76, 13.887], [8.613, 9.539, 12.582], [0.571, 7.324, 5.34], [4.574, 1.642, 6.158], [4.758, 7.742, 8.179], [3.235, 2.629, 10.662], [2.396, 1.885, 9.465], [6.093, 0.95, 10.134], [6.665, 1.97, 12.472], [0.358, 5.767, 5.779], [7.823, 6.683, 16.97], [10.272, 9.783, 12.526], [5.62, 6.753, 7.241], [9.351, 6.058, 8.305], [1.493, 5.628, 9.771], [8.743, 4.992, 9.376], [4.083, 9.208, 5.764], [4.056, 5.592, 10.173], [1.263, 5.028, 11.303], [9.804, 0.37, 6.998], [9.586, 7.422, 9.106], [4.896, 7.964, 5.04], [0.142, 5.61, 7.4], [4.504, 1.344, 7.763], [0.025, 3.167, 9.334], [10.202, 4.472, 11.474], [0.369, 1.413, 7.703], [4.37, 0.25, 5.34], [4.837, 6.862, 10.896], [9.456, 5.36, 5.044], [8.111, 0.002, 11.355], [3.315, 7.041, 8.345], [0.83, 10.024, 11.31], [7.33, 1.385, 11.114], [8.207, 6.273, 7.191], [3.06, 4.377, 6.099], [7.349, 2.369, 6.787], [5.803, 7.593, 17.369], [9.637, 5.291, 22.583], [6.14, 8.098, 22.638], [8.028, 10.446, 18.54], [0.891, 9.249, 22.207], [9.639, 10.541, 22.584], [7.888, 3.998, 22.212], [6.142, 1.247, 18.977], [0.889, 7.779, 20.817], [0.887, 5.254, 20.625], [2.638, 5.291, 22.579], [9.953, 7.82, 15.158], [0.782, 8.946, 10.124], [2.639, 1.415, 21.109], [2.651, 0.775, 18.699], [7.891, 9.248, 22.212], [6.136, 2.848, 22.639], [6.138, 1.412, 21.114], [0.888, 3.999, 22.207], [7.886, 2.527, 20.825], [9.764, 4.09, 17.97], [2.64, 6.665, 21.109], [7.878, 5.126, 18.397], [4.397, 10.504, 20.626], [9.42, 5.082, 14.937], [2.64, 8.101, 22.634], [4.394, 5.255, 20.627], [4.389, 3.999, 22.209], [0.88, 6.506, 17.066], [0.398, 1.179, 16.668], [0.662, 10.594, 18.449], [7.89, 7.778, 20.823], [2.468, 3.902, 18.458], [6.194, 3.935, 18.78], [7.888, 5.252, 20.629], [4.406, 1.184, 13.644], [9.722, 7.792, 17.303], [4.301, 4.947, 18.456], [4.392, 7.779, 20.821], [9.637, 1.413, 21.112], [1.003, 9.107, 17.103], [5.092, 0.611, 16.651], [4.015, 8.721, 17.472], [6.15, 6.419, 18.991], [7.888, 10.502, 20.629], [6.985, 10.284, 15.619], [6.138, 5.289, 22.586], [9.583, 1.239, 19.028], [8.679, 2.408, 14.399], [7.74, 1.196, 16.897], [0.887, 10.504, 20.625], [9.587, 3.392, 16.001], [9.642, 8.1, 22.635], [4.572, 10.338, 18.462], [4.393, 9.249, 22.21], [0.887, 2.528, 20.818], [0.943, 5.182, 18.556], [4.575, 9.777, 13.301], [6.088, 8.464, 15.499], [9.578, 6.44, 18.965], [6.14, 6.662, 21.113], [4.39, 2.529, 20.82], [9.638, 6.664, 21.111], [6.139, 10.539, 22.588], [2.64, 10.541, 22.578], [2.678, 6.39, 19.035], [2.637, 2.851, 22.633], [7.614, 3.905, 16.672], [6.206, 2.55, 17.294], [9.646, 9.179, 18.823], [9.639, 2.85, 22.636], [6.072, 1.917, 14.789], [1.05, 3.848, 15.734], [2.545, 2.356, 16.652], [8.129, 10.156, 13.985], [2.451, 7.661, 17.65], [4.516, 6.159, 16.902], [8.384, 9.358, 16.695], [7.788, 6.525, 14.433], [7.585, 7.211, 10.937], [4.509, 3.484, 16.895], [2.539, 8.396, 14.205], [0.578, 9.969, 15.009], [4.056, 8.882, 15.496], [6.098, 4.53, 11.997], [6.333, 9.218, 18.525], [1.072, 6.057, 14.75], [8.279, 2.655, 10.653]]}, "run_times": ["melt and quench of 2 cells with the learned potential PET-MAD, 64 runs (160 atoms): 3,018 to 5,734 s each on 4 vCPUs (AMD EPYC, Intel Xeon).", "r²SCAN relaxation, 128 runs (160 atoms): 147 to 932 s each on 16 vCPUs (AMD EPYC, Intel Xeon).", "HSE06 single point, 4 runs (160 atoms): 391 to 880 s each on 16 vCPUs (AMD EPYC, Intel Xeon)."]}